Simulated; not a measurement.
{"formula": "Y6Rh2Sn", "space_group": "Immm", "property": "plasma frequency and Fermi velocity", "method": {"name": "r²SCAN", "program": "The DFT code and BoltzTraP2 26.3.1", "known_error": "In our tests on 28 metals, its plasma frequencies missed the measured ones by 13% in the median and were mostly too high, most of all in the magnets Fe and FeSn, at 1.7 and 2.6 times the measured."}, "notes": ["BoltzTraP2 interpolated the bands from 1530 irreducible k-points. The sums over the Fermi surface are at 300 K, without spin–orbit coupling. The plasma frequency is Drude's, unscreened. All electrons are taken to have one mean free path λ, which isn't calculated. Correlations that make electrons heavier are left out."], "structure": {"cell": {"a": 9.493, "b": 9.741, "c": 10.262}, "sites": [["Y", "8l", 0, 0.296, 0.2357], ["Y", "8m", 0.1898, 0, 0.1711], ["Y", "8n", 0.2862, 0.3194, 0], ["Rh", "4g", 0, 0.1643, 0], ["Rh", "4i", 0, 0, 0.3705], ["Sn", "2b", 0, 0.5, 0.5], ["Sn", "2d", 0.5, 0, 0.5]], "relaxed_in": "r²SCAN", "starting_structure": "a calculated one from the Alexandria database"}, "values": {"plasma_frequency_eV": 1.71, "rms_fermi_velocity_1e5_m_per_s": 2.16, "resistivity_times_mean_free_path_1e-16_ohm_m2": 40.0, "lowest_plasma_frequency_eV": 1.48, "highest_plasma_frequency_eV": 2.04, "resistivity_times_mean_free_path_along_best_axis_1e-16_ohm_m2": 27.4, "resistivity_times_mean_free_path_along_worst_axis_1e-16_ohm_m2": 53.3}, "ground_state": {"method": "r²SCAN", "program": "dft", "energy_above_hull_meV_per_atom": 31, "magnetic_order": "none"}, "notes_on_the_results": {"notes": ["The plasma frequency is 2.04 eV along a, 1.55 along c and 1.48 along b, with a root mean square of 1.71. On their own k-mesh, these sums have 0.63 states per eV and atom at the Fermi level.", "The resistivity times λ is 27.4 × 10⁻¹⁶ Ω m² along a, 50.9 along c and 53.3 along b, with a harmonic mean of 40.0."]}, "run_times": {"this_property": ["r²SCAN single point with band energies, 10 runs (18 atoms, 96 k-points): from 20 s (bands at 38 k-points) to 1.7 min (bands at 765 k-points) on 16 vCPUs (AMD EPYC), summing to 9.4 min.", "BoltzTraP2, band interpolation and Boltzmann transport, 5 runs (18 atoms): from 3 s (8 bands, 38 irreducible k-points) to 17 s (9 bands, 1,530 irreducible k-points) on 4 vCPUs (Intel Xeon), summing to 31 s.", "Together these used 2.5 vCPU-hours."]}}